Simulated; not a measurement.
{"formula": "Ag2SnSiS4", "space_group": "Pmn2_1", "property": "Pockels effect", "method": {"name": "r²SCAN perturbation theory for χ⁽²⁾, the Raman tensors, the Born charges and the vibrations at Γ, in a clamped cell at 0 K and at low optical frequency", "program": "The DFT code, with our own scripts for combining those by Veithen, Gonze and Ghosez's formula", "known_error": "In our tests on ten bulk crystals with gaps over 1.5 eV in r²SCAN, a main entry was typically 16% from the measured one and 0.6 to 1.3 times it, but three or four times off against films of AlN and GaN, and other entries were rougher."}, "notes": ["r is in Voigt's notation, with x, y and z along a, b and c. Symmetry gives the entries that aren't listed, and all change sign in the inverted crystal.", "Each largest value is over all polarisations of the light and directions of the field. The field's sense, which isn't given, is the one that makes r positive, and its parts' signs follow that.", "A field E changes the refractive index n by −n³rE/2.", "A direction in square brackets is a lattice vector's.", "Where a cation has a lone pair, as Pb, Bi and Sn can, r²SCAN can greatly overstate the polar distortion, as it did in PbTiO₃ and Sn₂P₂S₆.", "The values leave out spin–orbit coupling.", "The remaining notes are on the crystal's structure and ground state.", "r²SCAN puts Cu's and Ag's filled d levels too high, so such a compound's gap is typically 0.6 to 1.1 eV too narrow, and can close."], "structure": {"cell": {"a": 9.064, "b": 6.502, "c": 6.184}, "sites": [["Ag", "4b", 0.2521, 0.2034, 0], ["Sn", "2a", 0, 0.2665, 0.4628], ["Si", "2a", 0, 0.6645, 1.0016], ["S", "2a", 0, 0.3521, 0.8879], ["S", "2a", 0, 0.6562, 0.3525], ["S", "4b", 0.1954, 0.8149, 0.9045]], "relaxed_in": "r²SCAN", "starting_structure": "a calculated one from the Alexandria database"}, "values": {"largest_r_pm_per_V": 4.67, "largest_n3r_pm_per_V": 99.4, "largest_n3r_over_the_permittivity_along_the_field_pm_per_V": 4.31, "of_the_largest_r": {"light_polarised": "at θ = 46° from z and φ = 0° from x", "field": "at θ = 82° from z and φ = 0° from x", "electrons_part_pm_per_V": 0.7, "ions_part_pm_per_V": 3.97, "clamped_permittivity_along_the_field": 27.0, "vibrations_that_give_most": [{"frequency_cm-1": 104, "part_pm_per_V": 3.19, "kinetic_energy": "61% on S and 31% on Sn"}]}, "of_the_largest_n3r_over_the_permittivity": {"light_polarised": "along [101]", "field": "at θ = 36° from z and φ = 0° from x", "refractive_index": 2.811, "r_pm_per_V": 3.33, "electrons_part_pm_per_V": 0.31, "ions_part_pm_per_V": 3.02, "clamped_permittivity_along_the_field": 17.2, "vibrations_that_give_most": [{"frequency_cm-1": 104, "part_pm_per_V": 1.78, "kinetic_energy": "61% on S and 31% on Sn"}, {"frequency_cm-1": 143, "part_pm_per_V": 0.77, "kinetic_energy": "52% on S, 19% on Ag, 16% on Si and 13% on Sn"}]}, "r_pm_per_V": {"r51": 4.62, "r13": 1.53, "r42": 1.46, "r23": 0.8, "r33": -0.22}, "electrons_parts_pm_per_V": {"r51": 0.79, "r13": 0.63, "r42": 0.57, "r23": 0.63, "r33": -1.83}, "ions_parts_pm_per_V": {"r51": 3.83, "r13": 0.9, "r42": 0.88, "r23": 0.17, "r33": 1.61}, "refractive_indices_for_light_polarised": {"along a": 2.918, "along b": 2.486, "along c": 2.616}}, "ground_state": {"method": "r²SCAN", "program": "dft", "energy_above_hull_meV_per_atom": 11, "magnetic_order": "none"}, "notes_on_the_results": {"notes": ["The electrons' response keeps r²SCAN's own gap, which is about 2.1 eV on its k-mesh, though a mesh can miss the band edges. The cell is clamped, as above its acoustic resonances, so the part that a piezoelectric strain adds is left out.", "The product n³r is largest for about the same light and field as r."]}, "run_times": {"this_property": ["r²SCAN DFPT Raman tensors and χ⁽²⁾ with their ground state (16 atoms, 48 k-points, 245-point k-mesh for the density and further k-points of its own for the field's response): 9.4 min on 16 vCPUs (AMD EPYC).", "r²SCAN DFPT Γ-point phonons, permittivity and Born charges with their ground state (16 atoms, 54 k-points, 180-point k-mesh for the density and further k-points of its own for the field's response): 1.7 min on 16 vCPUs (AMD EPYC).", "Together these used 3.0 vCPU-hours."]}}